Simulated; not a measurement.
{"formula": "Ca3(PO4)2", "space_group": "R-3m", "property": "electric field gradients and quadrupole couplings", "method": {"name": "r²SCAN", "program": "dft", "known_error": "In our tests on 74 crystals, 83 quadrupole couplings of various elements lay typically 10% from the measured ones, and within 25% four times in five, though small ones can be far off."}, "notes": ["The gradients are for atoms at rest. Vzz is the tensor's principal value of largest size. A coupling is the size of eQVzz/h, for the isotope's tabulated quadrupole moment Q (Stone, IAEA, INDC(NDS)-0833, 2021). A site's number counts its element's sites in the structure's order.", "The remaining notes are on the crystal's structure and ground state.", "The measured crystal that matches it was made under high pressure, and may be only metastable at normal pressure.", "A real form can lie above another if it is made at high pressure or temperature. DFT can also misrank two forms, as r²SCAN puts rutile above anatase, and hcp Co above bcc.", "The gap in r²SCAN is typically 20 to 30% too narrow, by our tests."], "values": {"sites": {"Ca1": {"Vzz_1e21_V_per_m2": -4.95, "asymmetry": 0.0, "isotope": "43Ca", "quadrupole_coupling_size_MHz": 4.89, "highest_NQR_line_MHz": 1.05}, "Ca2": {"Vzz_1e21_V_per_m2": -4.06, "asymmetry": 0.0, "isotope": "43Ca", "quadrupole_coupling_size_MHz": 4.01, "highest_NQR_line_MHz": 0.859}, "P": {"Vzz_1e21_V_per_m2": -0.88, "asymmetry": 0.0}, "O1": {"Vzz_1e21_V_per_m2": 8.12, "asymmetry": 0.0, "Vzz_axis": "along c (towards a neighbouring P)", "isotope": "17O", "quadrupole_coupling_size_MHz": 5.02, "highest_NQR_line_MHz": 1.51}, "O2": {"Vzz_1e21_V_per_m2": 7.84, "asymmetry": 0.31, "Vzz_axis": "towards a neighbouring P", "isotope": "17O", "quadrupole_coupling_size_MHz": 4.85, "highest_NQR_line_MHz": 1.43}}}, "structure": {"cell": {"a": 5.244, "c": 18.64}, "sites": [["Ca", "3a", 0, 0, 0], ["Ca", "6c", 0, 0, 0.2032], ["P", "6c", 0, 0, 0.4051], ["O", "6c", 0, 0, 0.3233], ["O", "18h", 0.1603, 0.8397, 0.567]], "relaxed_in": "r²SCAN", "starting_structure": "a measured one from the Crystallography Open Database"}, "ground_state": {"method": "r²SCAN", "program": "dft", "energy_above_hull_meV_per_atom": 15, "magnetic_order": "none"}, "notes_on_the_results": {"notes": ["By Löwdin's projections, O1's p orbital along the axis of Vzz holds 1.56 electrons, and the two across it 1.78 each on average; O2's p orbital along the axis of Vzz holds 1.56 electrons, and the two across it 1.77 each on average. These counts move charge from anions to cations, so they compare only between sites with like neighbours, and to about 0.03 electron. They can explain a change of tens of percent in a gradient, but no smaller one.", "The remaining notes are on the crystal's structure and ground state.", "The crystal lies 15 meV per atom above another structure of this formula, one from the Materials Project in space group R3."]}, "run_times": {"this_property": ["r²SCAN single point with electric field gradients (13 atoms, 245 k-points): 4 s on 4 vCPUs (AMD EPYC).", "r²SCAN single point (13 atoms, 245 k-points): 5 s on 4 vCPUs (AMD EPYC).", "Together these used 36 vCPU-seconds."]}}